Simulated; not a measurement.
{"formula": "K5Y2Si4O13F", "space_group": "P2_1/m", "property": "point defect", "of": {"defect": "interstitial H"}, "method": {"name": "HSE06 supercell at one k-point, with the atoms held where r²SCAN left them after a search in PBEsol, and corrected for its size", "program": "VASP 6.6.1, with our DFT code for the band gap and the permittivities, and pydefect 0.10.1 for the correction", "known_error": "Hydrogen's levels were 0.09 eV from measured ones on average in eight semiconductors, though in wide gaps it came out deep where a shallow state is also seen."}, "notes": ["Charges from +1 to −1 were calculated, in a supercell of 100 atoms whose images lie 9.2 Å apart. There, at one mean-value k-point, away from Γ, VASP relaxed eleven defect structures with PBEsol, and then, with r²SCAN, the best at each charge that the defect held. A relaxation stops, often at its first step in the second functional, once it is predicted to gain under 4 meV more in the first or 8 meV in the second, and that gain is counted. One that runs out of steps may have up to 50 meV left. The size correction (after Kumagai and Oba) uses a static permittivity of 8.1 to 11.4 by axis.", "Only its likeliest places were calculated, so a lower one may have been missed. Only the nearest neighbours are listed, so longer bonds may be left out.", "The remaining notes are on the crystal's structure and ground state.", "The gap in r²SCAN is typically 20 to 30% too narrow, by our tests."], "caution": "Some of these results are doubtful; see the notes after them.", "structure": {"cell": {"a": 7.145, "b": 5.779, "c": 17.972, "beta": 92.45}, "sites": [["K", "2e", 0.0246, 0.25, 0.2502], ["K", "2e", 0.2932, 0.25, 0.6838], ["K", "2e", 0.2984, 0.25, 0.4949], ["K", "2e", 0.6284, 0.25, 0.8049], ["K", "2e", 0.7687, 0.25, 0.0107], ["Y", "2e", 0.0944, 0.25, 0.8691], ["Y", "2e", 0.8303, 0.25, 0.6099], ["Si", "2e", 0.2129, 0.25, 0.0766], ["Si", "2e", 0.4615, 0.25, 0.3261], ["Si", "2e", 0.5836, 0.25, 0.168], ["Si", "2e", 0.8362, 0.25, 0.4166], ["O", "2e", 0.1806, 0.25, 0.9865], ["O", "2e", 0.431, 0.25, 0.2343], ["O", "2e", 0.446, 0.25, 0.0917], ["O", "2e", 0.6891, 0.25, 0.3413], ["O", "2e", 0.7195, 0.25, 0.4921], ["O", "4f", 0.0441, 0.5161, 0.5929], ["O", "4f", 0.1268, 0.0179, 0.1126], ["O", "4f", 0.2931, 0.5173, 0.8283], ["O", "4f", 0.3739, 0.0146, 0.3558], ["F", "2e", 0.9592, 0.25, 0.742]], "relaxed_in": "r²SCAN", "starting_structure": "a calculated one from the Materials Project"}, "values": {"host_band_gap_eV": 6.17, "stable_charges": [1, -1], "transition_levels": [{"charges": "+1/-1", "above_valence_band_eV": 4.2, "below_conduction_band_eV": 1.97}]}, "ground_state": {"method": "r²SCAN", "program": "our DFT code", "energy_above_hull_meV_per_atom": 0, "magnetic_order": "none"}, "notes_on_the_results": {"notes": ["VASP then ran HSE06 on three of the defect's structures and on the perfect cell, with the atoms held. Those are the states that were stable in r²SCAN or might become so, and the hybrid hasn't tested any other charge. The valence-band top is the perfect cell's highest level, moved by r²SCAN's step from its k-point to the true top, and the gap of 6.2 eV is HSE06's by our DFT code.", "As the Fermi level rises through the gap, the defect's charge goes from +1 to −1. (+1/−1) lies 4.20 eV above the valence-band top and 1.97 eV below the conduction-band bottom. It takes more than one electron at once (negative U), and there the charge 0 lies 1.17 eV higher.", "Counting from the valence-band top, the study from r²SCAN's energies, in the same gap, has (+1/−1) at 4.09 eV.", "At a charge of +1, it has 2 O at 1.21 to 1.25 Å. At a charge of −1, it has 1 Y at 2.17 Å, 2 K at 2.55 to 2.62 Å and 1 O at 2.55 Å.", "HSE06 often makes so wide a gap too narrow, by a few tenths of an eV or, in the widest, by over 2 eV, so levels may lie further from one edge or both than is given, and one just inside the true gap may be missed."]}, "run_times": {"this_property": ["Our DFT code, r²SCAN single point (50 atoms, 12 k-points): 25 s on 4 vCPUs (AMD EPYC).", "Our DFT code, HSE06 single point (50 atoms, 8 k-points): 61 s on 32 vCPUs (AMD EPYC).", "Our DFT code, r²SCAN single point with band energies (50 atoms, 24 k-points, bands at 4 k-points): 12 s on 16 vCPUs (AMD EPYC).", "Our DFT code, r²SCAN DFPT Γ-point phonons, permittivity and Born charges with their ground state (50 atoms, 12 k-points, further k-points of its own for the field's response): 2.6 min on 16 vCPUs (AMD EPYC).", "pydefect, finite-size charge corrections, 13 runs: 2 to 3 s each on 4 vCPUs, summing to 29 s.", "Its runs, timed or not, include those on the perfect crystal, and the semilocal search for the defect's structures."]}}